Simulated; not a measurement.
{"formula": "Na2S", "space_group": "Fm-3m", "property": "relaxed structure and ground state", "method": {"name": "PBEsol", "program": "VASP 6.6.1", "in_general": "The crystal is relaxed with density functional theory in VASP, a plane-wave PAW code, using PBEsol, a GGA functional, with spin. DFT starts from a learned potential's guess (PET-MAD or PET-OMat) where that lies near the starting structure, and from the starting structure too where the guess goes far. A few collinear magnetic orders are tried wherever a moment survives, and the relaxation keeps the starting symmetry unless such an order lowers it. All this is at 0 K, for perfectly ordered crystals, without zero-point energy, spin–orbit coupling, a Hubbard U or long-range dispersion forces. VASP gives the energies, forces and stresses, and our own optimiser moves the atoms and the cell, with the stress corrected for the finite cutoff."}, "structure": {"cell": {"a": 6.508}, "sites": [["Na", "8c", 0.25, 0.25, 0.25], ["S", "4a", 0, 0, 0]], "relaxed_in": "PBEsol", "starting_structure": "a measured one from the Crystallography Open Database", "before_relaxation": {"space_group": "Fm-3m", "cell": {"a": 6.547}, "sites": [["Na", "8c", 0.25, 0.25, 0.25], ["S", "4a", 0, 0, 0]]}}, "values": {"volume_Å3_per_atom": 22.97, "density_g_per_cm3": 1.88, "formation_energy_eV_per_atom": -1.068, "band_gap_eV": 2.41, "least_direct_gap_eV": 2.41, "magnetic_order": "none"}, "measured": ["Measured at an unlisted temperature: a = 6.547 Å (Bonneau et al., Inorganic Chemistry 31, 2127, 1992; COD 4344366). The relaxed volume is 1.8% smaller."], "notes_on_the_results": {"notes": ["Relaxed Na₂S: space group Fm-3m, 3 atoms in the primitive cell, 22.97 Å³ per atom, 1.88 g/cm³", "Neighbours: Na has 4 S at 2.82 Å [NaS₄ tetrahedron]. S has 8 Na at 2.82 Å [SNa₈ cube]. The shortest Na–Na distance is 3.25 Å.", "Formation energy: −1.068 eV per atom, from bcc Na (space group Im-3m) and orthorhombic S₈ (space group Fddd).", "Magnetism: no moments survive from a start with parallel spins.", "Band gap (PBEsol): 2.41 eV, direct, at Γ."]}, "run_times": {"this_calculation": ["VASP, PBEsol single point, 2 runs (3 atoms): 6 s (4×4×4 k-mesh, spin-polarised, light settings) and 9 s (7×7×7 k-mesh) on 16 vCPUs.", "The learned potential PET-OMat, finite-difference Hessian to precondition DFT's relaxation (3 atoms): 13 s on 4 vCPUs (AMD EPYC).", "VASP, PBEsol relaxation (3 atoms, 4×4×4 k-mesh, 3 steps): 10 s on 16 vCPUs (AMD EPYC).", "VASP, PBEsol single point with band energies (3 atoms, 5×5×5 k-mesh, bands at 56 k-points): 10 s on 16 vCPUs (Intel Xeon).", "Together these used 10 vCPU-minutes."]}}